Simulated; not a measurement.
{"material": "amorphous As₇Se₆₅Te₂₈", "nominal_atomic_percent": {"As": 7.0, "Se": 65.0, "Te": 28.0}, "how_its_cells_were_made": "A learned potential (a NEP) cooled 6 melts of about 100 atoms (starting temperature 1200 K) at 0.7 K/ps, under 0.3 GPa, and another, PET-MAD, annealed them. VASP, in r²SCAN+rVV10 without spin, then relaxed each glass's atoms and volume at 0 K. The melts were cooled under a load, which was chosen to bring six trial glasses near their measured densities. So fast a quench leaves more disorder than a real glass has, and the composition may really crystallise or unmix.", "cell": "Number 3 of 6. One cell's values scatter about the glass's.", "atoms_in_the_cell": {"As": 6, "Se": 64, "Te": 28}, "structure": {"method": "A learned potential's quench, last relaxed in r²SCAN+rVV10 by our DFT code.", "cubic_cell_side_angstrom": 14.657, "positions_angstrom": {"As": [[3.4, 1.78, 2.0], [9.48, 3.85, 7.09], [10.41, 0.66, 6.65], [9.04, 7.0, 6.85], [11.3, 6.31, 14.25], [13.74, 10.49, 14.65]], "Se": [[1.86, 2.21, 11.54], [0.37, 9.2, 3.61], [10.41, 4.75, 12.74], [5.99, 4.44, 2.81], [9.49, 9.6, 12.97], [3.4, 2.63, 13.25], [2.95, 5.54, 11.81], [6.36, 5.21, 13.46], [10.83, 9.23, 9.11], [10.24, 1.29, 12.27], [9.65, 13.31, 9.69], [12.49, 2.05, 6.64], [1.06, 2.09, 5.08], [11.77, 5.16, 9.06], [3.04, 9.25, 1.01], [7.34, 8.64, 7.31], [8.38, 7.68, 13.66], [7.88, 3.29, 5.32], [6.96, 11.72, 14.34], [6.69, 0.83, 10.12], [13.5, 9.39, 12.55], [4.13, 8.27, 9.29], [13.71, 10.83, 7.29], [13.51, 5.16, 14.35], [4.32, 6.04, 2.49], [5.69, 2.9, 10.41], [13.56, 7.4, 6.32], [6.22, 14.28, 12.09], [2.71, 3.08, 7.65], [3.83, 11.14, 4.79], [11.2, 0.46, 1.7], [12.24, 2.33, 0.56], [5.42, 12.05, 1.44], [10.42, 10.19, 0.51], [3.11, 11.32, 10.35], [4.12, 0.15, 3.66], [14.47, 5.27, 6.41], [14.32, 5.5, 12.17], [11.8, 11.91, 14.37], [8.23, 6.0, 4.8], [4.89, 3.39, 6.83], [0.86, 12.12, 14.17], [7.26, 0.85, 5.83], [8.62, 13.25, 0.25], [3.13, 6.65, 7.97], [5.44, 2.79, 1.24], [10.73, 13.73, 11.75], [2.84, 1.46, 9.44], [10.03, 1.76, 3.24], [12.73, 10.6, 9.42], [3.56, 0.56, 14.54], [7.31, 12.15, 8.01], [10.71, 5.35, 1.75], [14.05, 12.81, 2.61], [10.37, 12.6, 4.12], [11.33, 10.67, 3.32], [9.35, 1.87, 8.45], [5.18, 8.92, 12.36], [1.13, 11.37, 3.35], [0.9, 14.43, 5.74], [8.17, 5.33, 8.44], [11.19, 13.41, 7.92], [13.77, 0.64, 9.87], [6.57, 8.83, 3.3]], "Te": [[2.73, 10.44, 13.31], [5.18, 13.31, 7.31], [14.29, 4.75, 8.97], [9.72, 8.61, 3.92], [0.64, 5.22, 2.23], [6.68, 0.05, 3.52], [11.95, 6.96, 3.27], [8.61, 10.67, 6.28], [14.64, 13.44, 11.51], [6.96, 11.35, 3.45], [7.82, 0.82, 13.72], [0.78, 8.96, 7.25], [2.52, 5.48, 4.28], [6.08, 8.38, 0.02], [3.26, 11.35, 7.51], [7.67, 3.79, 11.9], [11.15, 7.15, 10.57], [0.92, 7.79, 12.3], [12.87, 2.22, 11.67], [5.1, 5.97, 6.46], [0.78, 8.02, 1.24], [2.8, 13.65, 11.24], [4.07, 8.76, 4.23], [13.8, 0.61, 13.79], [13.26, 13.67, 4.89], [12.0, 3.17, 4.43], [14.31, 2.19, 2.95], [5.1, 6.53, 11.19]]}}, "density": {"method": "The volume that VASP's r²SCAN+rVV10 gave after the learned potential's quench.", "known_error": "It was about 4% under the measured density in 32 chalcogenide glasses and films.", "g_per_cm3": 4.79}, "thermal_conductivity": {"method": "Calculated by the harmonic theory of Allen and Feldman, in r²SCAN+rVV10 without spin, by our plane-wave PAW DFT code. That relaxed the cell's atoms again at its volume, to 0.003 eV/Å, and found its force constants by perturbation theory, at 300 eV and Γ. They were interpolated to 4×4×4 wavevectors. The long-ranged forces of the Born charges are left out in this cell, where the filled and empty levels at that k-point, which may be a defect's, lie within 0.5 eV, and the levels there are smeared by 0.05 eV. A mode's diffusivity sums its couplings to the others by the heat flux, and we gave that sum's delta function a Gaussian's standard deviation of 0.31 meV, which is four spacings of the lower half of the modes. The modes have Bose–Einstein statistics, and the structure is frozen at every temperature. Anharmonicity, the long free paths of sound waves, any electrons' heat and a film's interfaces are left out.", "known_error": "It usually reads low, and it failed its check on changes. For about 35 chalcogenide glasses and films at room temperature, it gave a median of about 0.75 of the measured value, and 0.6 to 1.15 for eight in ten. Most bulk selenides read about 0.7, as did Ge₂Sb₂Te₅, the best-measured film, while one laboratory's films and two Te-rich glasses mostly read high. It followed the changes among bulk Ge–Ga–Se glasses, but among like tellurides it did worse than assuming none. Other temperatures are unchecked, and many such glasses soften or crystallise below 600 K.", "at_300_k_w_per_m_k": 0.139, "along_x_y_and_z_at_300_k_w_per_m_k": [0.135, 0.142, 0.142], "by_temperature_w_per_m_k": {"100 K": 0.132, "150 K": 0.136, "200 K": 0.138, "250 K": 0.139, "300 K": 0.139, "400 K": 0.14, "500 K": 0.14, "600 K": 0.14}}, "run_times": ["r²SCAN+rVV10 relaxation, perturbation theory and Allen–Feldman sums in our DFT code (98 atoms): 1,044 s on 16 vCPUs (AMD EPYC)."]}